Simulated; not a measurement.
{"formula": "BaO", "space_group": "Fm-3m", "property": "an insulator's optical gap, which is its quasiparticle gap less the exciton's binding", "method": {"name": "G₀W₀ with the Bethe–Salpeter equation, starting from the crystal as relaxed in r²SCAN", "program": "dft", "as_run": ["Optical gap by G₀W₀ and the Bethe–Salpeter equation, in the DFT code, from r²SCAN's states on its structure from r²SCAN. Spin–orbit coupling, phonons and the ions' screening are left out."], "by_quantity": ["optical gap: G₀W₀ and the Bethe–Salpeter equation, for the lowest exciton, which may be dark or indirect"], "in_general": "The lowest singlet exciton's binding energy is taken off G₀W₀'s gap from r²SCAN, which copper can make 1 eV too low. Spin–orbit coupling, phonons and the ions' screening are left out. The result missed 45 measured optical gaps above 3 eV by 0.4 eV on average, against HSE06's 0.8. It was 0.3 eV too high in d⁰ and f⁰ oxides under 5 eV, probably partly because our basis is incomplete, and averaged 0.3 too low above 5 eV. The DFT code calculates the quasiparticle levels and solves the equation. Our own scripts extrapolate both in k-points and basis, subtract the binding from the gap, and use the Wannier–Mott formula for an exciton that is too wide.", "caveats": ["No parameter was fitted to measurement, but r²SCAN is G₀W₀'s usual start here because it came nearest to measured gaps in tests, which may have included this crystal."]}, "notes": ["Optical gap by G₀W₀ and the Bethe–Salpeter equation, in the DFT code, from r²SCAN's states on its structure from r²SCAN. Spin–orbit coupling, phonons and the ions' screening are left out."], "structure": {"cell": {"a": 5.544}, "sites": [["Ba", "4a", 0, 0, 0], ["O", "4b", 0.5, 0.5, 0.5]], "relaxed_in": "r²SCAN", "starting_structure": "a measured one from the Crystallography Open Database"}, "values": {"optical_gap_by_G₀W₀_and_the_Bethe–Salpeter_equation_in_eV": 3.5, "energy_of_the_lowest_direct_exciton_by_G₀W₀_and_the_Bethe–Salpeter_equation_in_eV": 3.5, "excess_of_the_least_direct_gap_over_the_band_gap_by_G₀W₀_before_the_exciton_in_eV": 0, "binding_energy_of_the_exciton_that_the_optical_gap_counts_in_eV": 0.34, "band_gap_by_G₀W₀_before_the_exciton_in_eV": 3.84, "is_found_to_have_a_dark_or_weak_lowest_exciton_with_no_bright_line_within_0.4_eV_(counted_as_no_if_its_brightness_isn't_calculated)": false}, "notes_on_the_results": {"notes": ["Band gap by G₀W₀: 3.84 eV, direct, at X.", "On r²SCAN's bands, all moved by one shift, the equation binds the lowest singlet exciton by 0.35 eV below the least direct gap, with an electronic permittivity of 3.57 in the random-phase approximation, after numerical corrections to the 0.38 and 0.36 eV that meshes of 1000 and 1728 k-points give. On G₀W₀'s own levels, by a run on a coarse mesh, that becomes 0.34 eV.", "The lowest singlet is dark, with an oscillator strength under 0.0001 per nm³. It sets the optical gap all the same, since it can still absorb a little, by itself or with a phonon. The first bright line lies about 197 meV above it.", "Optical gap: 3.50 eV, with a numerical error of about 0.07 eV."], "on_the_method": {"uncertainty_of_the_calculation": {"optical gap": "0.07 eV"}}}, "run_times": {"this_calculation": ["G₀W₀@r²SCAN quasiparticle energies with their ground state, 6 runs (2 atoms): from 2 s (2×2×2 k-mesh, 105 bands, 100 eV screening cutoff) to 92 s (2×2×2 k-mesh, 1,430 bands, 600 eV screening cutoff) on 4 vCPUs (Intel Xeon), summing to 2.5 min.", "r²SCAN single point with band energies, 4 runs (2 atoms): from 1 s (6×6×6 k-mesh, bands at 9 k-points) to 2 s (1,024 k-points, bands at 53 k-points) on 4 vCPUs (Intel Xeon), summing to 5 s.", "r²SCAN DFPT permittivity and Born charges with their ground state (2 atoms, 8×8×8 k-mesh): 5 s on 4 vCPUs (Intel Xeon).", "BSE@r²SCAN singlet and triplet excitons with their ground state and RPA screening, 5 runs (2 atoms): from 3 s (128 k-points, 3 valence and 1 conduction band, 34 empty bands in the screening, 50 eV screening cutoff) to 5.0 min (12×12×12 k-mesh, 3 valence and 1 conduction band, 34 empty bands in the screening, 50 eV screening cutoff) on 16 vCPUs, summing to 7.4 min.", "BSE@G₀W₀@r²SCAN singlet exciton with its quasiparticle energies and ground state (2 atoms, 128 k-points, 3 valence and 1 conduction band, 97 empty bands in the screening, 100 eV screening cutoff): 5 s on 16 vCPUs (Intel Xeon).", "Together these used 2.2 vCPU-hours."]}}